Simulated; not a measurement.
{"formula": "Y2CoIn8", "space_group": "P4/mmm", "property": "a calculation that gave no result", "of": {"calculation": "the Raman spectrum"}, "method": {"name": "the Raman spectrum, for the crystal as relaxed in r²SCAN", "program": "dft"}, "caution": "The crystal's structure or ground state is in some doubt; see the notes after the results.", "structure": {"cell": {"a": 4.566, "c": 12.095}, "sites": [["Y", "2g", 0, 0, 0.3067], ["Co", "1a", 0, 0, 0], ["In", "2e", 0, 0.5, 0.5], ["In", "2h", 0.5, 0.5, 0.3061], ["In", "4i", 0, 0.5, 0.1184]], "relaxed_in": "r²SCAN", "starting_structure": "a calculated one from the Materials Project"}, "ground_state": {"method": "r²SCAN", "program": "dft", "energy_above_hull_meV_per_atom": 0, "magnetic_order": "antiferromagnetic", "kind_of_order_is_decided_in_this_method": false}, "notes_on_the_results": {"notes": ["The electrons settled in another magnetic state.", "The remaining notes are on the crystal's structure and ground state.", "The magnetic order is undecided, since the lowest states are too close to rank with confidence. Only some starts reach its moments, and DFT often gives such a metal moments that the real one lacks, so this one's may not be real."]}, "run_times": {"this_calculation": ["r²SCAN finite-difference Γ-point phonons with their ground state (22 atoms, 168 k-points, spin-polarised): 1.7 h on 16 vCPUs (AMD EPYC)."]}}